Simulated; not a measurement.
{"step": "Ni(tmeda)Cl2* + AlH3* → Ni(tmeda)Cl* + AlH3Cl*", "abbreviations": {"tmeda": "tetramethylethylenediamine, C6H16N2"}, "face": "NiAl(100)", "about": "Part of a network of reactions for the thermal atomic layer deposition of NiAl on itself. The slab was cut from the crystal at rev-vdW-DF2's lattice (a = 2.881 Å), and is 8.6 Å thick, with its lowest 57% of atoms held and Al outermost. In rev-vdW-DF2 its surface energy is 26% above that of the lowest face that was tried, (110), at chemical potentials midway between those of the film's equilibria with its two neighbouring solids. In rev-vdW-DF2's tests of this slab with Cl, CO and an adatom, a finer k-mesh than the energies' moved an energy of adsorption by up to 0.02 eV (1.4%), a wider cell (where the site was the same) by 0.007 eV (0.4%), and more held layers by 0.03 eV (1.9%), where the percentages are of those energies' mean size.", "method": "Plane-wave PAW DFT in our DFT code. rev-vdW-DF2 made the structures and vibrations, from starts that learned potentials proposed, and r²SCAN+rVV10, optB88-vdW and RPBE are single points on those structures. optB88-vdW is close kin to rev-vdW-DF2, so their agreement shows little, and RPBE has no dispersion, so it binds large fragments too weakly. A star marks what is adsorbed. Each fragment is alone in its cell on a clean face, where a film that grows is crowded and rough. Energies are electronic, with no zero-point energy unless they say so. The slab is Al72Ni54, with its lowest 72 atoms held, in a cell of 1.49 nm² by 30 Å, with a dipole correction. Its k-mesh is 2×2 shifted for structures and 3×3 shifted for energies, which are extrapolated from a Gaussian smearing of 0.2 eV. Each energy had a search for lower electronic states. rev-vdW-DF2's also tested for a magnet, and the other methods have spin only where it found one. Wavenumbers are with the slab held still, so by the reduced mass the stretch of a bond to one of its atoms is too low, by up to about half where that atom is much the lighter. Reactants and products are each at their lowest found, and apart, from runs that aren't among those timed here. For a metal complex that any cycle doses, a whole silane, H2, O2, O3 and N2O, that is only among the forms in which it lands from the gas. Atoms count as bonded within 1.22 times the sum of their covalent radii plus 0.1 Å, and hollows of different stacking aren't told apart.", "search": "The learned potential PET-MAD began 36 scans and 80 guesses with the bonds half made, and refined the lowest. Another learned potential climbed from 32 copies of the lowest tops. A second search began from a low pose of Ni(tmeda)Cl2* that DFT had relaxed. DFT tried 3 of the lowest paths, and a lower one may exist. Moves between sites and conformers are taken to be faster than the step. One calculator jumped between all these structures, which is the likely cause of any warning on its trajectory's energy.", "known_errors": ["Against 15 barriers of small molecules on Ru, Rh, Ir and NiAl, derived from measurements (three are those of functionals that match molecular beams, one of them RPBE), the mean absolute error was 0.41 eV (46% of the mean size) in rev-vdW-DF2, 0.50 (55%) in r²SCAN+rVV10, 0.35 (39%) in optB88-vdW and 0.16 (18%) in RPBE. On average rev-vdW-DF2 put the 7 from the gas 0.56 eV (77%) too low, the 5 splittings on the surface 0.29 eV (31%) too low and the 3 recombinations 0.28 eV (22%) too high. In rev-vdW-DF2, 29 differences between them of over 0.2 eV (0.87 on average) were 58% off, and 86% had the right sign. So rev-vdW-DF2 missed our pass mark (0.2 eV and 25%, with differences under 50% off and 85% right in sign). RPBE met it. Trends between faces are barely tested. No measured case had a halogen, a precursor or a large ligand, or was on Mo or a silicide.", "In all 26 whole reactions that were checked against tabulated enthalpies (of metal halides, carbonyls and RuO₄), all four methods put the way from the gaseous precursor to the film too far uphill, by a mean 1.6 to 1.9 eV a molecule (47% to 57% of the mean size). Their spread doesn't show this error, and how it's shared among the steps is unknown.", "A random 162 steps were searched again on PET-MAD alone, about three times as hard and from another seed. In rev-vdW-DF2 its top was over 0.1 eV lower (about 14% of a typical barrier) in 24, and that much higher in 11. Only 10 of the lower ones were converged saddles that lead to the products, and those were at most 0.5 eV lower.", "As a test of the program alone, VASP made r²SCAN+rVV10 single points on the same structures for 1099 steps of smaller fragments without spin. Its barriers differed from our DFT code's by a mean 0.004 eV (0.6% of their mean size), and by at most 0.03."], "outcome": "The top is a saddle that was converged on DFT's forces, with a negative curvature along its mode. DFT relaxations from its two sides gave the structures before and after it. Those could stop at 0.05 eV/Å, so either may be a shelf and no true minimum.", "top_above_the_reactants_eV": {"rev-vdW-DF2": 0.54, "r²SCAN+rVV10": 0.62, "optB88-vdW": 0.52, "RPBE": 0.53, "range": "0.10 eV, 18% of their mean size (0.10 eV without RPBE)"}, "reaction_energy_eV": {"rev-vdW-DF2": -0.15, "r²SCAN+rVV10": -0.13, "optB88-vdW": -0.17, "RPBE": -0.46, "range": "0.33 eV, 145% of their mean size (0.04 eV without RPBE)", "signs": "agree"}, "rates": {"about": "By transition-state theory, at kT/h over the highest in free energy of the top and the two sides, with no tunnelling, diffusion or count of equivalent paths. Where two fragments meet, a constant is per site, and is to be multiplied by both coverages. The adsorbate's atoms vibrate harmonically on a rigid slab, with imaginary modes and those under 50 cm⁻¹ raised to that, which understates the entropy of what is loosely bound.", "°C": [200, 300, 400], "forward": {"rev-vdW-DF2_zero_point_change_to_the_top_eV": -0.02, "rev-vdW-DF2_prefactor_over_the_top_at_300_°C_per_s": "1.1e+13", "log10_rate_constant_per_s": {"rev-vdW-DF2": [7.4, 8.5, 9.2], "r²SCAN+rVV10": [6.6, 7.8, 8.6], "optB88-vdW": [7.7, 8.7, 9.4], "RPBE": [7.5, 8.6, 9.3], "range": [1.1, 0.9, 0.8], "range_without_RPBE": [1.1, 0.9, 0.8]}}, "backward": {"rev-vdW-DF2_zero_point_change_to_the_top_eV": -0.04, "rev-vdW-DF2_prefactor_over_the_top_at_300_°C_per_s": "4.9e+12", "log10_rate_constant_per_s": {"rev-vdW-DF2": [5.7, 7.0, 7.9], "r²SCAN+rVV10": [5.1, 6.5, 7.4], "optB88-vdW": [5.8, 7.1, 8.0], "RPBE": [2.5, 4.4, 5.6], "range": [3.3, 2.7, 2.4], "range_without_RPBE": [0.7, 0.6, 0.6]}}}, "in_rev-vdW-DF2": {"apart": {"Ni(tmeda)Cl2*": "Ni to 4 Al; N to 1 Al; Cl to 1 Al (×2)", "AlH3*": "Al to 4 Al and 1 Ni; H to 1 Al (×3)", "AlH3Cl*": "Al to 4 Al; H to 1 Al (×3)", "Ni(tmeda)Cl*": "Ni to 4 Al and 1 Ni; N to 1 Al; Cl to 1 Al"}, "along_the_path": {"before": {"eV_against_the_top_on_the_structures_mesh": -0.35, "parting_Ni1–Cl27_Å": 2.48, "forming_Cl27–Al28_Å": 4.67, "bonded": "Ni to 4 Al and 1 Ni; N to 1 Al; Cl to 1 Al (×2); Al to 4 Al; H to 1 Al (×2)"}, "top": {"eV_against_the_top_on_the_structures_mesh": 0.0, "parting_Ni1–Cl27_Å": 3.46, "forming_Cl27–Al28_Å": 3.53, "bonded": "Ni to 4 Al and 1 Ni; N to 1 Al; Cl to 1 Al; Cl to 2 Al; Al to 4 Al; H to 1 Al (×2)"}, "after": {"eV_against_the_top_on_the_structures_mesh": -0.41, "parting_Ni1–Cl27_Å": 4.65, "forming_Cl27–Al28_Å": 2.48, "bonded": "Ni to 4 Al; N to 1 Al; Cl to 1 Al (×2); Al to 4 Al; H to 1 Al (×2)"}}, "at_the_top": {"bonds_to_the_slab_Å": {"Ni1–Al(s)": [2.36, 2.37, 2.57, 2.65], "Ni1–Ni(s)": [2.75], "N17–Al(s)": [2.24], "Cl26–Al(s)": [2.25], "Cl27–Al(s)": [2.33, 2.71], "Al28–Al(s)": [2.66, 2.83, 2.98, 2.98], "H29–Al(s)": [1.71], "H31–Al(s)": [1.71]}, "own_bonds_Å": {"Ni1–N6": 2.09, "C2–N6": 1.48, "N6–C7": 1.49, "N6–C11": 1.49, "C11–C14": 1.52, "C14–N17": 1.5, "N17–C18": 1.49, "N17–C22": 1.49, "Ni1–Cl26": 2.56, "Al28–H29": 1.78, "Al28–H30": 1.6, "Al28–H31": 1.81}, "bader_charge_e": -3.69, "bader_charges_e": {"Ni1": -0.83, "C2": 0.29, "N6": -0.92, "C7": 0.28, "C11": 0.29, "C14": 0.27, "N17": -1.09, "C18": 0.26, "C22": 0.27, "Cl26": -0.79, "Cl27": -0.84, "Al28": 1.23}, "work_function_eV": {"clean": 4.24, "with_it": 3.3}, "d_band_centre_of_the_bonded_atoms_when_clean_eV": -1.97, "largest_move_of_a_slab_atom_Å": 0.17, "wavenumbers_cm-1": "67i 54 65 73 74 106 118 127 132 135 145 160 163 168 196 208 210 221 221 233 253 256 290 294 302 306 341 354 434 437 447 460 467 494 511 528 648 782 804 842 956 962 978 989 1002 1052 1063 1075 1092 1093 1113 1130 1167 1171 1209 1219 1260 1301 1337 1372 1382 1393 1406 1412 1417 1421 1424 1425 1432 1437 1439 1443 1445 1449 1458 1481 1798 2861 2879 2892 2897 2899 2906 2911 2930 2965 2987 3003 3004 3014 3023 3051 3088", "structure_Å": "Ni1 0.00 0.00 1.40; C2 0.68 -0.22 4.20; H3 1.41 -0.97 3.86; H4 0.97 0.17 5.19; H5 -0.30 -0.72 4.28; N6 0.57 0.88 3.21; C7 -0.46 1.84 3.68; H8 -1.43 1.34 3.76; H9 -0.55 2.66 2.96; H10 -0.17 2.25 4.66; C11 1.83 1.67 3.15; H12 1.89 2.28 4.07; H13 1.71 2.37 2.29; C14 3.10 0.86 3.00; H15 2.94 -0.03 2.36; H16 3.43 0.49 3.99; N17 4.22 1.64 2.40; C18 5.47 0.92 2.76; H19 5.59 0.91 3.86; H20 5.42 -0.12 2.41; H21 6.34 1.42 2.31; C22 4.32 2.99 3.02; H23 5.24 3.47 2.68; H24 4.34 2.90 4.12; H25 3.48 3.63 2.71; Cl26 -2.39 -0.33 2.26; Cl27 -0.76 -3.30 2.08; Al28 -2.25 -6.51 1.97; H29 -2.08 -8.25 1.62; H30 -2.20 -6.49 3.58; H31 -0.48 -6.38 1.63; Ni(s) -0.13 -0.28 -1.33; Al(s) -0.01 1.84 -0.08; Al(s) 1.91 -0.30 0.02; Al(s) -2.15 -0.26 0.02; Al(s) -0.08 -2.30 0.08; Al(s) 4.03 1.79 0.17; Al(s) -2.13 -4.31 -0.04; Al(s) -0.04 -6.34 -0.02; Al(s) -4.10 -6.30 0.08; Al(s) -2.11 -8.45 -0.07"}}, "notes": ["Whatever has over nine atoms other than H is in a wider cell than the rest. Each energy is taken against its own cell's clean slab."], "run_times": ["a search for a fragment's poses with the learned potential PET-MAD (153 atoms): 1,703 s on 16 vCPUs (AMD EPYC).", "a search for a step's saddles with the learned potential PET-MAD, 2 runs (157 atoms): 2,909 to 9,389 s each on 16 vCPUs (Intel Xeon).", "rev-vdW-DF2 search for a saddle and its ends in our DFT code, with the learned potential PET-MAD choosing the steps, 2 runs (157 atoms): 1,001 to 10,759 s each on 16 vCPUs (Intel Xeon).", "rev-vdW-DF2 relaxation of a slab in our DFT code (126 atoms): 69 s on 16 vCPUs (Intel Xeon).", "rev-vdW-DF2 single point on a slab in our DFT code, with a search for lower electronic states, 3 runs (126 to 157 atoms): 56 to 1,632 s each on 16 vCPUs (Intel Xeon).", "r²SCAN+rVV10 single point on a slab in our DFT code, with a search for lower electronic states, 2 runs (126 to 157 atoms): 351 to 510 s each on 16 vCPUs (AMD EPYC).", "optB88-vdW single point on a slab in our DFT code, with a search for lower electronic states, 2 runs (126 to 157 atoms): 171 to 435 s each on 16 vCPUs (Intel Xeon).", "RPBE single point on a slab in our DFT code, with a search for lower electronic states, 2 runs (126 to 157 atoms): 76 to 273 s each on 16 vCPUs (AMD EPYC).", "searches for saddles and their ends with a learned potential, and not DFT (157 atoms): 32 s on one shared H100.", "rev-vdW-DF2 force constants of an adsorbate by finite differences in our DFT code, 6 runs (157 atoms): 831 to 1,503 s each on 16 vCPUs (AMD EPYC, Intel Xeon)."]}